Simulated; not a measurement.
{"formula": "ThAu2Al2", "space_group": "P4/nmm", "property": "orbital make-up of the electronic states", "method": {"name": "r²SCAN, with Löwdin's projections of the states", "program": "our DFT code", "known_error": "In our tests on 61 crystals, our DFT code and VASP agreed within 0.05 eV on a centre and 1 point on a share nine times in ten, but another choice of orbitals often changes a share by 10 to 60% of itself, and typically moves a centre by 0.1 eV, or by 0.3 for an early metal's d and 0.7 for a metal's p."}, "notes": ["Our DFT code projects the states on free atoms' orbitals, made orthogonal by Löwdin's method, and our own script averages over energy, so counts and shares are approximate.", "A shell's centre is the mean energy of the middle 80% of its filled states, over all its element's atoms, and its marks are the means around their 10% and 90% points. Its count includes its share of the bonds, so a formally empty shell has one too.", "Energies are from the Fermi level, and states are counted down to −12 eV, or −17 for Th 6d and Al 3p. A shell may have gaps between its marks, so its centre is a mean and needn't be a level. Weight in a distant band can pull a mark far out, and the centre too.", "Densities of states are of both spins, and are converged to about 5%, except beside narrow peaks and in dips. Those at the Fermi level are averaged over about 0.1 eV, so beside a steep edge they take in its tail.", "The rest of the states lies in shells that aren't named, such as most elements' outer s, or in no orbital, as between the atoms. Most metals' empty p shells aren't projected on, so their neighbours' counts and shares take in part of that weight.", "The d shell of Th is wide enough to take in part of the neighbours' states, so its weight in the filled states and at the Fermi level can be too high.", "The f shell of Th is empty in the free atom, so its count is mixed in from other states, and its weight in the filled states and at the Fermi level depends much on the projection.", "These states are calculated without spin–orbit coupling, which would split Au 5d, Th 5f and Th 6d."], "structure": {"origin_choice": 2, "cell": {"a": 4.398, "c": 10.406}, "sites": [["Th", "2c", 0.25, 0.25, 0.2474], ["Au", "2a", 0.75, 0.25, 0], ["Au", "2c", 0.25, 0.25, 0.6295], ["Al", "2b", 0.75, 0.25, 0.5], ["Al", "2c", 0.25, 0.25, 0.8694]], "relaxed_in": "r²SCAN", "starting_structure": "a calculated one from the Materials Project"}, "values": {"filled_shells": {"Th 6d": {"electrons_per_atom": 2.9, "centre_eV": -2.41, "lower_mark_eV": -6.8, "upper_mark_eV": -0.4}, "Th 5f": {"electrons_per_atom": 0.4, "centre_eV": -1.9, "lower_mark_eV": -5.8, "upper_mark_eV": -0.2}, "Au 5d": {"electrons_per_atom": 9.5, "centre_eV": -5.63, "lower_mark_eV": -6.7, "upper_mark_eV": -4.2}, "Al 3p": {"electrons_per_atom": 2.3, "centre_eV": -3.25, "lower_mark_eV": -7.1, "upper_mark_eV": -0.6}}, "states_at_the_fermi_level_per_eV_per_atom": 0.36, "mean_states_per_eV_per_atom_in_ranges_from_the_fermi_level": {"−1.5 to 0 eV": 0.56, "−0.3 to 0 eV": 0.38, "0 to 0.3 eV": 0.36, "0 to 1.5 eV": 0.39}, "shares_at_the_fermi_level_percent": {"Th 6d": 37, "Al 3p": 28, "Th 5f": 13, "Au 5d": 9, "the rest": 14}, "states_at_the_fermi_level_per_eV_per_atom_of_its_element": {"Th 6d": 0.67, "Th 5f": 0.23, "Au 5d": 0.078, "Al 3p": 0.25}}, "ground_state": {"method": "r²SCAN", "program": "our DFT code", "energy_above_hull_meV_per_atom": 0, "magnetic_order": "none"}, "notes_on_the_results": {"notes": ["Within 1.5 eV of the Fermi level the density of states, per eV and atom and averaged over about 0.1 eV, is highest (0.97) at the upper end of that range. Within 1.5 eV of the Fermi level it is lowest (0.29) at +0.65 eV."]}, "run_times": {"this_property": ["Our DFT code, r²SCAN single point with density of states (10 atoms, 256 k-points, 1,575-point k-mesh for the density of states): 18 s on 16 vCPUs (AMD EPYC)."]}}